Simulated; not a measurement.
{"material": "Zr₃Cu₄Si₂ on Ge(001)", "family": "metallic compounds on silicon and germanium", "design": {"semiconductor": "Ge", "face": "(001)", "contact": "Zr3Cu4Si2"}, "name": "Zr₃Cu₄Si₂ on Ge(001)", "semiconductor": "Ge", "semiconductor_face": "(001)", "contact": "Zr3Cu4Si2", "contact_structure": "relaxed from COD 1539121", "contact_space_group": "P-62m", "spin": "none, so any magnetic order is left out", "terminating_element": null, "segregated_element": null, "method": "Periodic cells of alternating semiconductor and contact, each with two interfaces and its own orientation of the contact, which takes the strain. The learned potential PET-MAD chose each cell's endings and arrangement. Our DFT code then relaxed all but the semiconductor's middle in r²SCAN (PAW, 480 eV). A barrier joins r²SCAN's Fermi level to the bulk's HSE06 band edges through the electrostatic potential in that middle, with spin–orbit coupling in the valence edge. It and the interface energy are means of the cell's two interfaces. The interface energy is against the bulk semiconductor and the strained contact, whose strain energy is the learned potential's, at the chemical potentials given, which are in the middle of any range that is left free, and against the pure element for any added atoms. That with no reservoir has each cell at the potentials that favour it least, of those that the two crystals allow. A relaxation has settled once its forces are under 0.12 eV/Å and the next step promises under 0.03 eV, or once they are under 0.35 eV/Å and two steps have gained under 0.03 eV.", "check_against_measurements": {"summary": "This method failed its comparison with measurements on such contacts. Against published barriers of 12 compound contacts on Si and Ge, half of them sputtered nitrides and most with one reading, it was 0.30 eV off (root mean square). The difference between two contacts was 0.36 eV off, which is worse than the 0.26 eV of predicting none, and had the right sign in only 7 of 18 pairs that differ by 0.2 eV or more. Three of the nitrides, including the worst miss, had an amorphous layer at the interface, which the calculation lacks, but it fails without them too. SiGe and interface energies are unchecked. So these values are this method's, and aren't known to be a real contact's.", "properties": {}}, "known_limit": "In the comparison with measurements, six of the seven contacts on Ge whose electron barriers were calculated under 0.35 eV measure 0.49 to 0.60 eV. So a low calculated electron barrier on Ge, or a high one for holes, is probably not a real contact's.", "notes": ["every interface is clean and at 0 K; the search lets the outer 3 to 4 Å of each crystal mix, which for a reactive metal can take up most or all of the contact, as that may be only 11 Å thick", "the search is short and can miss the lowest arrangement, and the barriers have no image lowering or band bending", "the k-mesh is shifted to leave out the zone's centre, so states at a band's very edge aren't sampled; a negative barrier means that the Fermi level lies in the band, and its size is rough", "VASP supplied the band edges' small steps from the k-mesh to the true extrema, and the spin–orbit shift"], "caution": "Some of these results are doubtful; see the notes after them.", "electron_barrier_eV": 0.62, "hole_barrier_eV": 0.03, "hse06_band_gap_eV": 0.65, "interface_energy_J_per_m2": 0.39, "interface_energy_with_no_reservoir_J_per_m2": 1.33, "values_are": "means over the cells", "cells_without_a_result": 0, "barrier_standard_error_eV": 0.14, "barrier_standard_error_is": "from the 0.14 eV by which such a contact's cells usually scatter", "chemical_potentials_against_the_elements_eV": {"Ge": 0.0, "Zr": -0.57, "Cu": -0.42, "Si": -0.85}, "cells": [{"contact_face": "(10-10)", "contact_strains_percent": [0.6, -4.9], "area_angstrom2": 96.6, "formula": "Cu32Ge93Si16Zr34", "electron_barrier_eV": 0.62, "hole_barrier_eV": 0.03, "interface_energy_J_per_m2": 0.39, "rough_electron_barriers_at_the_semiconductors_upper_and_lower_faces_from_the_field_in_its_middle_eV": [0.75, 0.49], "depth_of_the_deepest_atom_whose_bonding_differs_from_the_bulks_angstrom": 4.2, "k_mesh": [4, 2, 1], "largest_force_eV_per_angstrom": 0.067, "relaxation_settled": true, "thickest_mixed_layer_angstrom": 2.0, "contact_atoms": 82, "contact_atoms_over_3.6_angstrom_from_the_semiconductors": 48, "structure_from_the_learned_potential": {"lattice_angstrom": [[8.027, 0.0, 0.0], [0.0, 12.04, 0.0], [0.016, -3.107, 34.999]], "species": ["Zr", "Zr", "Cu", "Cu", "Cu", "Cu", "Cu", "Cu", "Cu", "Zr", "Zr", "Cu", "Cu", "Cu", "Cu", "Cu", "Si", "Si", "Si", "Si", "Zr", "Zr", "Zr", "Zr", "Zr", "Zr", "Zr", "Zr", "Ge", "Ge", "Ge", "Ge", "Ge", "Ge", "Ge", "Ge", "Ge", "Ge", "Ge", "Ge", "Ge", "Ge", "Ge", "Ge", "Ge", "Ge", "Ge", "Ge", "Ge", "Ge", "Ge", "Ge", "Ge", "Ge", "Ge", "Ge", "Ge", "Ge", "Ge", "Ge", "Ge", "Ge", "Ge", "Ge", "Ge", "Ge", "Ge", "Ge", "Ge", "Ge", "Ge", "Ge", "Ge", "Ge", "Ge", "Ge", "Ge", "Ge", "Ge", "Ge", "Ge", "Ge", "Ge", "Ge", "Ge", "Ge", "Ge", "Ge", "Ge", "Ge", "Ge", "Ge", "Ge", "Ge", "Ge", "Ge", "Ge", "Ge", "Ge", "Ge", "Ge", "Ge", "Ge", "Ge", "Ge", "Ge", "Ge", "Ge", "Ge", "Ge", "Ge", "Ge", "Ge", "Zr", "Zr", "Ge", "Ge", "Ge", "Ge", "Ge", "Ge", "Ge", "Ge", "Zr", "Zr", "Zr", "Zr", "Zr", "Zr", "Zr", "Zr", "Si", "Si", "Si", "Si", "Cu", "Cu", "Cu", "Cu", "Cu", "Cu", "Zr", "Zr", "Cu", "Cu", "Zr", "Zr", "Cu", "Cu", "Cu", "Cu", "Cu", "Cu", "Cu", "Cu", "Si", "Si", "Si", "Si", "Zr", "Zr", "Zr", "Zr", "Zr", "Zr", "Zr", "Zr", "Si", "Si", "Si", "Si", "Cu", "Cu", "Cu", "Cu"], "cartesian_positions_angstrom": [[4.021, 11.771, -13.603], [8.017, 11.772, -13.604], [4.014, 2.31, -13.489], [8.024, 2.311, -13.486], [6.017, 9.708, -13.708], [2.004, 9.718, -13.681], [6.017, 3.707, -13.458], [8.03, 8.292, -13.849], [4.005, 8.293, -13.85], [8.045, 5.73, -13.456], [3.992, 5.731, -13.458], [2.005, 3.698, -13.445], [2.006, 1.445, -12.182], [6.02, 1.438, -12.191], [2.005, 7.459, -12.612], [6.017, 7.438, -12.704], [2.007, 11.191, -11.834], [6.02, 11.129, -11.84], [6.018, 5.316, -11.559], [2.006, 5.289, -11.535], [4.045, 3.411, -11.105], [7.995, 3.412, -11.104], [8.068, 9.246, -11.429], [3.975, 9.245, -11.43], [4.082, 12.21, -10.143], [7.961, 12.209, -10.143], [7.984, 6.164, -9.469], [4.061, 6.161, -9.471], [2.008, 2.048, -9.783], [2.01, 7.735, -10.22], [6.021, 2.014, -9.746], [6.022, 7.798, -10.388], [2.009, 10.236, -9.546], [6.024, 10.28, -9.408], [6.022, 4.231, -8.617], [2.009, 4.268, -8.647], [2.006, 12.237, -8.009], [8.035, 4.071, -7.039], [4.012, 4.071, -7.04], [4.404, 12.037, -7.245], [7.634, 12.039, -7.244], [3.628, 7.963, -7.166], [0.404, 7.964, -7.161], [6.031, 8.157, -7.891], [4.042, 1.962, -5.721], [4.004, 6.077, -5.627], [3.998, 10.032, -5.746], [-0.026, 1.963, -5.721], [0.01, 6.076, -5.626], [0.017, 10.035, -5.747], [6.02, 10.033, -4.257], [6.02, 2.007, -4.257], [6.02, 6.02, -4.257], [2.007, 10.033, -4.257], [2.007, 2.007, -4.257], [2.007, 6.02, -4.257], [6.02, 12.04, -2.838], [6.02, 4.013, -2.838], [6.02, 8.027, -2.838], [2.007, 12.04, -2.838], [2.007, 4.013, -2.838], [2.007, 8.027, -2.838], [0.0, 8.027, -1.419], [0.0, 0.0, -1.419], [0.0, 4.013, -1.419], [4.013, 8.027, -1.419], [4.013, 0.0, -1.419], [4.013, 4.013, -1.419], [0.0, 10.033, 0.0], [0.0, 2.007, 0.0], [0.0, 6.02, 0.0], [4.013, 10.033, 0.0], [4.013, 2.007, 0.0], [4.013, 6.02, 0.0], [2.007, 6.02, 1.419], [2.007, 10.033, 1.419], [2.007, 2.007, 1.419], [6.02, 6.02, 1.419], [6.02, 10.033, 1.419], [6.02, 2.007, 1.419], [2.007, 8.027, 2.838], [2.007, 12.04, 2.838], [2.007, 4.013, 2.838], [6.02, 8.027, 2.838], [6.02, 12.04, 2.838], [6.02, 4.013, 2.838], [4.013, 4.013, 4.257], [4.013, 8.027, 4.257], [4.013, 0.0, 4.257], [8.027, 4.013, 4.257], [8.027, 8.027, 4.257], [8.027, 0.0, 4.257], [4.005, 6.035, 5.672], [4.011, 10.019, 5.681], [4.012, 2.006, 5.625], [8.028, 5.987, 5.794], [8.024, 10.016, 5.664], [8.024, 2.045, 5.702], [6.033, 9.937, 7.095], [1.987, 9.941, 7.096], [2.052, 2.053, 7.083], [5.968, 2.05, 7.087], [2.09, 5.994, 7.224], [5.926, 5.982, 7.207], [2.009, 12.028, 8.394], [6.016, 12.022, 8.396], [2.611, 3.966, 8.637], [5.404, 3.966, 8.638], [2.12, 8.023, 8.683], [5.882, 8.002, 8.663], [8.025, 0.391, 9.744], [8.011, 7.33, 9.755], [4.01, 0.087, 9.803], [8.037, 3.195, 10.249], [4.022, 9.293, 10.362], [2.147, 4.574, 11.399], [5.896, 4.569, 11.393], [6.135, 10.598, 11.59], [1.912, 10.592, 11.594], [5.985, 2.107, 11.957], [1.986, 8.13, 12.031], [2.062, 2.108, 11.952], [6.065, 8.137, 12.024], [8.033, 6.289, 12.313], [4.028, 6.35, 12.44], [4.022, 0.294, 12.511], [8.038, 0.338, 12.508], [4.025, 3.368, 13.429], [8.04, 3.363, 13.463], [8.039, 9.349, 13.563], [4.027, 9.361, 13.617], [2.01, 5.154, 13.99], [6.04, 5.154, 13.993], [2.017, 11.166, 14.084], [6.033, 11.166, 14.082], [6.045, 1.435, 14.462], [2.009, 1.436, 14.46], [2.03, 7.438, 14.49], [6.026, 7.439, 14.488], [4.027, 2.231, 15.808], [8.04, 2.24, 15.823], [4.024, 5.67, 15.768], [8.042, 5.67, 15.773], [6.029, 3.607, 15.796], [2.022, 3.608, 15.797], [8.04, 11.73, 15.867], [4.026, 11.729, 15.871], [2.016, 9.646, 15.88], [8.041, 8.22, 15.884], [6.036, 9.645, 15.877], [4.027, 8.224, 15.917], [2.02, 1.468, 17.231], [2.017, 7.473, 17.184], [6.033, 1.468, 17.235], [6.037, 7.474, 17.179], [2.018, 11.209, 17.709], [2.02, 5.144, 17.595], [6.035, 11.204, 17.706], [6.034, 5.147, 17.584], [8.042, 3.371, 18.186], [8.044, 9.442, 18.183], [4.026, 3.37, 18.173], [4.024, 9.449, 18.199], [8.036, 0.373, 19.156], [8.042, 6.443, 18.943], [4.033, 0.374, 19.153], [4.027, 6.443, 18.942], [2.021, 2.131, 19.642], [2.02, 8.185, 19.553], [6.033, 2.143, 19.65], [6.035, 8.186, 19.541], [2.022, 4.452, 19.902], [2.02, 10.487, 20.095], [6.032, 4.464, 19.871], [6.037, 10.485, 20.091]]}, "structure_relaxed_in_r2scan": {"lattice_angstrom": [[8.027, 0.0, 0.0], [0.0, 12.04, 0.0], [0.013, -3.064, 34.959]], "species": ["Zr", "Zr", "Cu", "Cu", "Cu", "Cu", "Cu", "Cu", "Cu", "Zr", "Zr", "Cu", "Cu", "Cu", "Cu", "Cu", "Si", "Si", "Si", "Si", "Zr", "Zr", "Zr", "Zr", "Zr", "Zr", "Zr", "Zr", "Ge", "Ge", "Ge", "Ge", "Ge", "Ge", "Ge", "Ge", "Ge", "Ge", "Ge", "Ge", "Ge", "Ge", "Ge", "Ge", "Ge", "Ge", "Ge", "Ge", "Ge", "Ge", "Ge", "Ge", "Ge", "Ge", "Ge", "Ge", "Ge", "Ge", "Ge", "Ge", "Ge", "Ge", "Ge", "Ge", "Ge", "Ge", "Ge", "Ge", "Ge", "Ge", "Ge", "Ge", "Ge", "Ge", "Ge", "Ge", "Ge", "Ge", "Ge", "Ge", "Ge", "Ge", "Ge", "Ge", "Ge", "Ge", "Ge", "Ge", "Ge", "Ge", "Ge", "Ge", "Ge", "Ge", "Ge", "Ge", "Ge", "Ge", "Ge", "Ge", "Ge", "Ge", "Ge", "Ge", "Ge", "Ge", "Ge", "Ge", "Ge", "Ge", "Ge", "Ge", "Ge", "Zr", "Zr", "Ge", "Ge", "Ge", "Ge", "Ge", "Ge", "Ge", "Ge", "Zr", "Zr", "Zr", "Zr", "Zr", "Zr", "Zr", "Zr", "Si", "Si", "Si", "Si", "Cu", "Cu", "Cu", "Cu", "Cu", "Cu", "Zr", "Zr", "Cu", "Cu", "Zr", "Zr", "Cu", "Cu", "Cu", "Cu", "Cu", "Cu", "Cu", "Cu", "Si", "Si", "Si", "Si", "Zr", "Zr", "Zr", "Zr", "Zr", "Zr", "Zr", "Zr", "Si", "Si", "Si", "Si", "Cu", "Cu", "Cu", "Cu"], "cartesian_positions_angstrom": [[4.031, 11.762, -13.544], [8.009, 11.761, -13.545], [4.016, 2.299, -13.416], [8.025, 2.296, -13.411], [6.019, 9.677, -13.674], [2.007, 9.688, -13.659], [6.021, 3.684, -13.395], [8.038, 8.272, -13.774], [4.002, 8.272, -13.772], [8.052, 5.728, -13.408], [3.988, 5.728, -13.41], [2.006, 3.679, -13.361], [2.007, 1.399, -12.13], [6.02, 1.399, -12.142], [2.007, 7.451, -12.532], [6.02, 7.42, -12.66], [2.007, 11.137, -11.808], [6.02, 11.071, -11.789], [6.02, 5.319, -11.473], [2.007, 5.297, -11.458], [4.05, 3.366, -11.021], [7.99, 3.366, -11.019], [8.05, 9.211, -11.356], [3.99, 9.211, -11.355], [4.074, 12.171, -10.094], [7.966, 12.17, -10.094], [7.997, 6.113, -9.397], [4.043, 6.113, -9.398], [2.006, 1.978, -9.738], [2.007, 7.728, -10.13], [6.02, 1.938, -9.683], [6.02, 7.708, -10.342], [2.007, 10.212, -9.551], [6.02, 10.287, -9.389], [6.021, 4.176, -8.633], [2.006, 4.232, -8.75], [2.006, 12.166, -7.941], [8.031, 4.069, -7.048], [4.01, 4.069, -7.05], [4.428, 12.042, -7.225], [7.611, 12.042, -7.225], [3.505, 8.003, -7.173], [0.509, 8.003, -7.173], [6.02, 8.206, -7.834], [4.03, 1.958, -5.714], [4.0, 6.1, -5.646], [4.006, 10.042, -5.729], [-0.016, 1.958, -5.713], [0.014, 6.1, -5.646], [0.008, 10.042, -5.729], [6.02, 10.033, -4.257], [6.02, 2.007, -4.257], [6.02, 6.02, -4.257], [2.007, 10.033, -4.257], [2.007, 2.007, -4.257], [2.007, 6.02, -4.257], [6.02, 12.04, -2.838], [6.02, 4.013, -2.838], [6.02, 8.027, -2.838], [2.007, 12.04, -2.838], [2.007, 4.013, -2.838], [2.007, 8.027, -2.838], [0.0, 8.027, -1.419], [0.0, 0.0, -1.419], [0.0, 4.013, -1.419], [4.013, 8.027, -1.419], [4.013, 0.0, -1.419], [4.013, 4.013, -1.419], [0.0, 10.033, 0.0], [0.0, 2.007, 0.0], [0.0, 6.02, 0.0], [4.013, 10.033, 0.0], [4.013, 2.007, 0.0], [4.013, 6.02, 0.0], [2.007, 6.02, 1.419], [2.007, 10.033, 1.419], [2.007, 2.007, 1.419], [6.02, 6.02, 1.419], [6.02, 10.033, 1.419], [6.02, 2.007, 1.419], [2.007, 8.027, 2.838], [2.007, 12.04, 2.838], [2.007, 4.013, 2.838], [6.02, 8.027, 2.838], [6.02, 12.04, 2.838], [6.02, 4.013, 2.838], [4.013, 4.013, 4.257], [4.013, 8.027, 4.257], [4.013, 0.0, 4.257], [8.027, 4.013, 4.257], [8.027, 8.027, 4.257], [8.027, 0.0, 4.257], [4.014, 6.028, 5.681], [4.015, 10.028, 5.676], [4.014, 2.014, 5.623], [8.03, 5.988, 5.782], [8.028, 10.017, 5.659], [8.028, 2.045, 5.683], [6.034, 9.939, 7.077], [1.997, 9.94, 7.076], [2.043, 2.027, 7.08], [5.986, 2.027, 7.078], [2.078, 5.985, 7.218], [5.953, 5.981, 7.213], [2.006, 12.016, 8.398], [6.029, 12.017, 8.398], [2.626, 3.951, 8.625], [5.414, 3.95, 8.624], [2.172, 8.025, 8.666], [5.863, 8.019, 8.661], [8.031, 0.426, 9.756], [8.03, 7.402, 9.714], [4.018, 0.061, 9.795], [8.039, 3.235, 10.058], [4.024, 9.293, 10.37], [2.131, 4.528, 11.395], [5.919, 4.526, 11.392], [6.158, 10.552, 11.677], [1.892, 10.55, 11.679], [5.994, 2.079, 11.94], [1.982, 8.111, 12.045], [2.058, 2.079, 11.938], [6.07, 8.113, 12.042], [8.037, 6.283, 12.254], [4.027, 6.347, 12.324], [4.025, 0.264, 12.5], [8.039, 0.338, 12.524], [4.025, 3.385, 13.352], [8.039, 3.373, 13.395], [8.039, 9.332, 13.592], [4.026, 9.33, 13.656], [1.996, 5.147, 13.974], [6.055, 5.147, 13.974], [2.027, 11.158, 14.104], [6.025, 11.158, 14.103], [6.038, 1.437, 14.455], [2.015, 1.438, 14.456], [2.029, 7.428, 14.492], [6.024, 7.428, 14.491], [4.027, 2.277, 15.759], [8.039, 2.265, 15.782], [4.024, 5.67, 15.758], [8.042, 5.677, 15.787], [6.033, 3.615, 15.794], [2.02, 3.615, 15.796], [8.04, 11.77, 15.859], [4.026, 11.783, 15.875], [2.015, 9.646, 15.901], [8.041, 8.219, 15.914], [6.038, 9.644, 15.896], [4.025, 8.21, 15.945], [2.02, 1.464, 17.243], [2.018, 7.465, 17.203], [6.032, 1.467, 17.243], [6.034, 7.463, 17.195], [2.016, 11.212, 17.723], [2.022, 5.132, 17.607], [6.036, 11.21, 17.715], [6.03, 5.135, 17.595], [8.045, 3.351, 18.167], [8.039, 9.441, 18.188], [4.021, 3.345, 18.158], [4.028, 9.445, 18.199], [8.03, 0.359, 19.197], [8.043, 6.436, 18.963], [4.036, 0.361, 19.191], [4.023, 6.435, 18.964], [2.019, 2.127, 19.652], [2.02, 8.193, 19.564], [6.033, 2.15, 19.654], [6.033, 8.18, 19.545], [2.021, 4.448, 19.908], [2.019, 10.494, 20.106], [6.032, 4.468, 19.87], [6.034, 10.482, 20.101]]}}], "notes_on_the_results": {"notes": ["at hole barriers under 0.02 eV the Fermi level is inside r²SCAN's own valence band, whose holes may hold the barrier up", "in its cell the two crystals have mixed, so the interface isn't abrupt: the barrier there is that of the mixed layer found, and not of the contact's own crystal and face, and the interface energy includes the heat of that reaction, as far as this thin cell and short search let it go", "the search could add or remove atoms at the chemical potentials given, as if from a reservoir, and the interface energy includes what that gained; had the two crystals been their only source, with pure elements left over, the same cells would give 1.33 J/m², or less if those elements reacted in turn"]}, "run_times": ["structure search with the learned potential PET-MAD (175 atoms): 1,137 s on 16 vCPUs (AMD EPYC).", "r²SCAN relaxation in our DFT code (175 atoms): 546 s on 16 vCPUs (AMD EPYC).", "r²SCAN single point in our DFT code (175 atoms): 280 s on 60 vCPUs (AMD EPYC)."]}